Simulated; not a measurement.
{"formula": "ScMgRh2", "space_group": "Fm-3m", "property": "orbital make-up of the electronic states", "method": {"name": "r²SCAN, with Löwdin's projections of the states", "program": "our DFT code", "known_error": "In our tests on 61 crystals, our DFT code and VASP agreed within 0.05 eV on a centre and 1 point on a share nine times in ten, but another choice of orbitals often changes a share by 10 to 60% of itself, and typically moves a centre by 0.1 eV, or by 0.3 for an early metal's d and 0.7 for a metal's p."}, "notes": ["Our DFT code projects the states on free atoms' orbitals, made orthogonal by Löwdin's method, and our own script averages over energy, so counts and shares are approximate.", "A shell's centre is the mean energy of the middle 80% of its filled states, over all its element's atoms, and its marks are the means around their 10% and 90% points. Its count includes its share of the bonds, so a formally empty shell has one too.", "Energies are from the Fermi level, and states are counted down to −12 eV, or −17 for Sc 3d. A shell may have gaps between its marks, so its centre is a mean and needn't be a level. Weight in a distant band can pull a mark far out, and the centre too.", "Densities of states are of both spins, and are converged to about 5%, except beside narrow peaks and in dips. Those at the Fermi level are averaged over about 0.1 eV, so beside a steep edge they take in its tail.", "The rest of the states lies in shells that aren't named, such as most elements' outer s, or in no orbital, as between the atoms. Most metals' empty p shells aren't projected on, so their neighbours' counts and shares take in part of that weight.", "The d shell of Sc is wide enough to take in part of the neighbours' states, so its weight in the filled states and at the Fermi level can be too high."], "structure": {"cell": {"a": 6.296}, "sites": [["Sc", "4a", 0, 0, 0], ["Mg", "4b", 0.5, 0.5, 0.5], ["Rh", "8c", 0.25, 0.25, 0.25]], "relaxed_in": "r²SCAN", "starting_structure": "a calculated one from the Open Quantum Materials Database"}, "values": {"filled_shells": {"Sc 3d": {"electrons_per_atom": 1.8, "centre_eV": -2.37, "lower_mark_eV": -3.9, "upper_mark_eV": -0.7}, "Rh 4d": {"electrons_per_atom": 8.6, "centre_eV": -2.18, "lower_mark_eV": -3.5, "upper_mark_eV": -1.0}}, "states_at_the_fermi_level_per_eV_per_atom": 0.41, "mean_states_per_eV_per_atom_in_ranges_from_the_fermi_level": {"−1.5 to 0 eV": 1.0, "−0.3 to 0 eV": 0.46, "0 to 0.3 eV": 0.36, "0 to 1.5 eV": 0.35}, "shares_at_the_fermi_level_percent": {"Rh 4d": 46, "Sc 3d": 20, "the rest": 35}, "states_at_the_fermi_level_per_eV_per_atom_of_its_element": {"Sc 3d": 0.32, "Rh 4d": 0.38}}, "ground_state": {"method": "r²SCAN", "program": "our DFT code", "energy_above_hull_meV_per_atom": 0, "magnetic_order": "none"}, "repeats": [{"of": "the analysis of the shells", "report": ["Our own script projected VASP's r²SCAN states of our DFT code's structure on free atoms' orbitals, made orthogonal by Löwdin's method, so counts and shares are approximate.", "Filled states per atom, of the shells that this analysis covers, with their centre, and in brackets their mean energies around the 10% and the 90% mark: Sc 3d, 1.8 electrons at −2.38 eV (−3.94 to −0.66); Rh 4d, 8.6 electrons at −2.18 eV (−3.55 to −0.99).", "Energies are from the Fermi level, and states are counted down to −12 eV, or −17 for Sc 3d. A shell may have gaps between its marks, and a little weight in a distant band can pull either one far out. The d shell of Sc is wide enough to take in part of its neighbours' states, so its count can be too high."]}, {"of": "the analysis of the Fermi level", "report": ["Our own script projected VASP's r²SCAN states of our DFT code's structure on free atoms' orbitals, made orthogonal by Löwdin's method, so counts and shares are approximate.", "States at the Fermi level, per eV and per atom of each element: Sc 3d 0.326 and Rh 4d 0.382. So the states there are 20% Sc 3d, 46% Rh 4d and 35% in other orbitals. The d shell of Sc is wide enough to take in part of its neighbours' states, so its share can be too high.", "All the states, of both spins, per eV and atom: 0.418 at the Fermi level. Below it they average 0.464 over 0.3 eV and 1.004 over 1.5 eV, and above it 0.359 and 0.350.", "Within 1.5 eV of the Fermi level, and averaged over about 0.1 eV, that density is highest (2.10) at −1.45 eV. It is lowest (0.14) at +0.90 eV."]}], "notes_on_the_results": {"notes": ["Within 1.5 eV of the Fermi level the density of states, per eV and atom and averaged over about 0.1 eV, is highest (2.10) at −1.45 eV. Within 1.5 eV of the Fermi level it is lowest (0.14) at +0.90 eV."]}, "run_times": {"this_property": ["Our DFT code, r²SCAN single point with density of states (4 atoms, 10×10×10 k-mesh, 18×18×18 k-mesh for the density of states): 11 s on 4 vCPUs (AMD EPYC)."]}}